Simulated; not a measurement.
{"formula": "C17H17ClN2O2", "space_group": "Pc", "property": "effective masses", "method": {"name": "r²SCAN+rVV10 without spin–orbit coupling or phonons, as the bare bands' conductivity masses, averaged over each edge's carriers at 300 K", "program": "The DFT code and BoltzTraP2 26.3.1"}, "notes": ["A carrier's mass is the harmonic mean over directions.", "The distance to the next band is the least at one k-point, among the states within 0.1 eV of the edge.", "A density-of-states mass gives the effective density of states at 300 K, and can lie under the conductivity mass where a band isn't parabolic.", "Values are capped at 50 mₑ. A heavier mass is only rough, and the interpolation's noise can make it far too light.", "Coordinates of k are in the reciprocal axes of the conventional cell.", "The remaining notes are on the crystal's structure and ground state.", "In a crystal of molecules, the gap in r²SCAN+rVV10 was typically 35 to 45% narrower than by G₀W₀ in our tests."], "structure": {"cell": {"a": 17.599, "b": 6.815, "c": 6.089, "beta": 96.69}, "sites": [["C", "2a", 0, 0.1574, 0], ["C", "2a", 0.0144, 0.3175, 0.1717], ["C", "2a", 0.2355, 0.2864, 0.0492], ["C", "2a", 0.2456, 0.2169, 0.8391], ["C", "2a", 0.2988, 0.3214, 0.2017], ["C", "2a", 0.3177, 0.1836, 0.7797], ["C", "2a", 0.3725, 0.288, 0.1466], ["C", "2a", 0.3824, 0.2206, 0.9314], ["C", "2a", 0.4575, 0.2006, 0.8626], ["C", "2a", 0.5904, 0.2364, 0.9286], ["C", "2a", 0.6036, 0.317, 0.7252], ["C", "2a", 0.6527, 0.1679, 0.072], ["C", "2a", 0.6772, 0.3246, 0.6651], ["C", "2a", 0.7254, 0.1716, 1.0089], ["C", "2a", 0.7396, 0.25, 0.8041], ["C", "2a", 0.8179, 0.2531, 0.7422], ["C", "2a", 0.8355, 0.3071, 0.5161], ["H", "2a", 0.0315, 0.4543, 0.0979], ["H", "2a", 0.0507, 0.1298, 0.9171], ["H", "2a", 0.06, 0.2726, 0.299], ["H", "2a", 0.1785, 0.3139, 0.0925], ["H", "2a", 0.2918, 0.3771, 0.3647], ["H", "2a", 0.3252, 0.1315, 0.6154], ["H", "2a", 0.4613, 0.1632, 0.6894], ["H", "2a", 0.4796, 0.2913, 0.2204], ["H", "2a", 0.5563, 0.3793, 0.617], ["H", "2a", 0.6426, 0.1076, 0.2308], ["H", "2a", 0.6855, 0.3919, 0.5085], ["H", "2a", 0.773, 0.1134, 0.1177], ["H", "2a", 0.785, 0.3482, 0.4061], ["H", "2a", 0.863, 0.1825, 0.4441], ["H", "2a", 0.8762, 0.4285, 0.5258], ["H", "2a", 0.9632, 0.3455, 0.2518], ["H", "2a", 0.9821, 0.0208, 0.0724], ["O", "2a", 0.4327, 0.3209, 0.2975], ["O", "2a", 0.9429, 0.213, 0.8228], ["N", "2a", 0.5179, 0.2307, 1.0004], ["N", "2a", 0.8713, 0.205, 0.8966], ["Cl", "2a", 0.1661, 0.1795, 0.6458]], "relaxed_in": "r²SCAN+rVV10", "starting_structure": "a measured one from the Crystallography Open Database"}, "values": {"electron_mass_mₑ": 32, "electron_masses_by_direction_mₑ": {"along b": 18, "along c": 26, "normal to the bc plane": "over 50"}, "electron_density_of_states_mass_mₑ": 15, "effective_density_of_conduction_states_at_300_K_per_cm3": 1.4e+21, "conduction_bottom_at": "zone-boundary point k = (0, 0.5, 0.5)", "distance_to_the_next_conduction_band_eV": 0.0, "hole_mass_mₑ": 37, "hole_masses_by_direction_mₑ": {"at 2° from c": 17, "along b": "over 50", "at 2° from the normal to the bc plane": "over 50"}, "hole_density_of_states_mass_mₑ": 11, "effective_density_of_valence_states_at_300_K_per_cm3": 9.6e+20, "valence_top_at": "Γ", "distance_to_the_next_valence_band_eV": 0.0}, "ground_state": {"method": "r²SCAN+rVV10", "program": "dft", "energy_above_hull_meV_per_atom": 260, "magnetic_order": "none"}, "notes_on_the_results": {"notes": ["Electrons, whose edge lies at the zone-boundary point k = (0, 0.5, 0.5): 18.3 mₑ along b, 26.5 along c and 1400 normal to the bc plane, with a harmonic mean of 32.2. Their density-of-states mass, with all bands and valleys, is 14.8 mₑ. Two bands meet at the edge, to within 5 meV.", "Holes, whose edge lies at Γ: 17.1 mₑ at 2° from c, 81 along b and 100 at 2° from the normal to the bc plane, with a harmonic mean of 37.3. Their density-of-states mass, with all bands and valleys, is 11.4 mₑ. At the edge's own wavevector, the next band lies 0.11 eV lower. Among the states within 0.1 eV of the edge, that vertical distance falls to zero.", "The remaining notes are on the crystal's structure and ground state.", "Its volume ends 8% smaller than in the measured structure from which it began. The calculation leaves out thermal and zero-point expansion."], "on_the_method": {"known_error": "We have no test on crystals of molecules or on bands as narrow as its electrons' and holes', whose masses depend strongly on the functional, and whose real carriers often hop as small polarons."}}, "run_times": {"this_property": ["r²SCAN+rVV10 single point with band energies, 5 runs (78 atoms, 12 k-points): from 18 s (bands at 1 k-point) to 5.0 min (bands at 320 k-points) on 16 vCPUs (Intel Xeon), summing to 11 min.", "BoltzTraP2, band interpolation and Boltzmann transport (78 atoms, 5 bands, 68 irreducible k-points): 2 s on 4 vCPUs (Intel Xeon).", "Together these used 2.8 vCPU-hours."]}}